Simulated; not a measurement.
{"formula": "RbMnAsCl6", "space_group": "P312", "property": "refractive index and optical absorption", "method": {"name": "r²SCAN+U+rVV10 by independent particles, moved to HSE06's gap, without excitons, local fields, phonons or spin–orbit coupling", "program": "dft", "known_error": "We have no test on magnets, and in our tests on 54 other crystals with direct gaps over 1.2 eV, it missed the refractive index measured below the gap by 3% on average."}, "notes": ["In a magnet one shift for all transitions is crude, and those within an ion's own shell, which colour many such crystals, are missing.", "The onsets share the error of HSE06's gap. We have no test on such salts of divalent manganese, and in our tests on ten ionic halides without moments, to which it gave 4 to 6 eV, HSE06 was 1.1 to 2.6 eV narrower than the measured band gap.", "The remaining notes are on the crystal's structure and ground state.", "In our tests on five chlorides and bromides, the gap in r²SCAN with a U was up to 1.5 eV too narrow.", "r²SCAN+U+rVV10 can choose the wrong magnetic order, or give one to a crystal that really has none."], "caution": "Some of these results are doubtful; see the notes after them.", "values": {"refractive_index_at_long_wavelengths": 1.87, "electronic_permittivity": 3.51, "refractive_index_at_589_nm": 1.94, "refractive_index_at_589_nm_by_polarisation": {"across c": 1.95, "along c": 1.91}, "birefringence_at_long_wavelengths": 0.033, "birefringence_at_589_nm": 0.042, "abbe_number": 19, "onset_of_direct_absorption_at_1_per_μm_eV": 4.56, "onset_above_band_gap_eV": 0.1, "onset_of_direct_absorption_at_10_per_μm_eV": 4.63, "direct_absorption_at_589_nm_per_μm": 0, "efficiency_of_an_ideal_solar_cell_0.5_μm_thick_by_direct_absorption_percent": 0.0}, "structure": {"cell": {"a": 6.519, "c": 7.198}, "sites": [["Rb", "1a", 0, 0, 0], ["Mn", "1d", "1/3", "2/3", 0.5], ["As", "1f", "2/3", "1/3", 0.5], ["Cl", "6l", 0.3711, 0.0036, 0.7003]], "relaxed_in": "r²SCAN+U+rVV10 (U = 1.7 eV on Mn)", "starting_structure": "a calculated one from the Alexandria database"}, "ground_state": {"method": "r²SCAN+U+rVV10", "program": "dft", "energy_above_hull_meV_per_atom": 63, "magnetic_order": "antiferromagnetic", "kind_of_order_is_decided_in_this_method": false}, "notes_on_the_results": {"notes": ["Every transition is moved up by 0.75 eV, which makes the least direct gap 4.48 eV, as in HSE06. The band gap in HSE06 is 4.45 eV, and without phonons nothing is absorbed between the two.", "The transition across r²SCAN+U+rVV10's least direct gap is weak: its Kane energy 2|p|²/m is 0.02 eV, as a mean over polarisations (0.03 across c and 0.00 along c). The first transition at that point whose mean Kane energy is 1 eV or more lies 0.15 eV higher.", "The polarisations' onsets lie close together: their spread, from where one reaches 1 per μm to where all do, is 0.06 eV.", "Up to 11 eV, the mean ε₂, smoothed by 0.1 eV, has peaks of 9.9 at 4.9 eV, 6.7 at 6.6 eV and 2.8 at 7.5 eV.", "The order of its spins splits polarisations that the given structure makes alike, so the spread of the onsets is unsure, and the birefringence may owe something to that order.", "The remaining notes are on the crystal's structure and ground state.", "The magnetic order is undecided, since the lowest states are too close to rank with confidence."]}, "run_times": {"this_property": ["HSE06 single point with band energies (18 atoms, 12 k-points, bands at 6 k-points, spin-polarised): 2.1 min on 16 vCPUs (Intel Xeon).", "r²SCAN+U+rVV10 single point with independent-particle optics (18 atoms, 96 k-points, 184 bands, k·p interpolation between the k-points, spin-polarised): 3.5 min on 16 vCPUs (Intel Xeon).", "r²SCAN+U+rVV10 single point with independent-particle optics (18 atoms, 96 k-points, 1 k-point for the optics, 56 empty bands, spin-polarised): 96 s on 16 vCPUs (Intel Xeon).", "Together these used 1.9 vCPU-hours."]}}